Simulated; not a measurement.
{"series": "on several surfaces: In(acac)₃ binds at X–H and loses acac as Hacac", "what_changes": "the surface", "about": "These values are gathered from the members' own records, and the series may have further members that aren't given here. A pair of members is compared in the methods that have both. The methods disagree on it if two put it in opposite orders, each by more than any stated margin, and it's otherwise too close to tell if one is within that margin. Signs are counted likewise. A percentage is null where the mean size is within the margin. Agreement between methods doesn't show that they're right.", "quantities": [{"quantity": "the barrier from the lowest earlier minimum on the surface to the saddle, in eV", "methods_and_checks": [{"for": ["Si(100)-(2×1), with one H on each dimer atom"], "about": "Plane-wave PAW DFT on slabs in VASP 6.6.1, with no zero-point terms. A learned potential proposed the structures, r²SCAN+rVV10 converged them, and any other method is a single point on those. This sort of step hasn't been checked against measurements. Where 17 of our saddles' energies from the gas were set against experiments, mostly for small molecules on silicon and metals, r²SCAN+rVV10 was off by 0.38 eV on average (70% of their mean size), and too low in 16. On the same structures the error was 0.30 eV (55%) in rev-vdW-DF2, 0.28 eV (51%) in RPBE. These checks, and any counts of repeated searches, are from calculations in our DFT code, another code. On our DFT code's structures for 81 cases, VASP's barriers and energies differed from that code's by a mean 0.016 eV in r²SCAN+rVV10 (1.4% of their mean size), by 0.009 eV or less in HSE06-D3(BJ) and RPBE (under 1%), and by 0.031 eV in rev-vdW-DF2 (3%). In the 38 quickest of 64 cases that were repeated whole, r²SCAN+rVV10's values differed by a median 0.013 eV (1%). But three of those searches ended with another path or site, and had values up to fourfold, or 1.5 eV, apart. RPBE has no dispersion term, so can put a state that dispersion binds, as it does a large adsorbed molecule, far too high. The methods' agreement is therefore also counted without it. A value “on a cluster” is a hybrid's on the slab, corrected to the named method on a cluster that is cut from it, and so isn't independent of that hybrid's."}, {"for": ["hydroxylated α-Al₂O₃(0001), with 15.3 bridging OH per nm²"], "about": "Plane-wave PAW DFT on slabs in VASP 6.6.1, with no zero-point terms. A learned potential proposed the structures, r²SCAN+rVV10 converged them, and any other method is a single point on those. This sort of step missed our check against measurements. Against 4 measured apparent activation energies, of silanes with silica's OH and of water with Al–CH₃, with zero-point terms added, r²SCAN+rVV10 was off by 0.27 eV on average (31% of their mean size), and too low in 2. On the same structures the error was 0.26 eV (30%) in HSE06-D3(BJ), 0.28 eV (33%) in rev-vdW-DF2, 0.48 eV (56%) in RPBE. Of 5 differences over 0.3 eV between those cases, r²SCAN+rVV10 had the right sign in 3, and was off by 0.45 eV (55%) on average. One reference was measured in supercritical CO₂, and one is our slope through two measured rates. No barrier of a metal precursor, or on a nitride, was checked. As a rough test of energies, one molecule's ligand exchanges in r²SCAN+rVV10 released this share of a whole cycle's measured heat, which includes the film's condensation: 72% for Al₂O₃. These checks, and any counts of repeated searches, are from calculations in our DFT code, another code. On our DFT code's structures for 81 cases, VASP's barriers and energies differed from that code's by a mean 0.016 eV in r²SCAN+rVV10 (1.4% of their mean size), by 0.009 eV or less in HSE06-D3(BJ) and RPBE (under 1%), and by 0.031 eV in rev-vdW-DF2 (3%). In the 38 quickest of 64 cases that were repeated whole, r²SCAN+rVV10's values differed by a median 0.013 eV (1%). But three of those searches ended with another path or site, and had values up to fourfold, or 1.5 eV, apart. RPBE has no dispersion term, so can put a state that dispersion binds, as it does a large adsorbed molecule, far too high. The methods' agreement is therefore also counted without it."}, {"for": ["α-cristobalite SiO₂(101) with 4.9 single silanols per nm²", "β-Si₃N₄(0001) with 6.0 NH₂ and 6.0 NH per nm²"], "about": "Plane-wave PAW DFT on slabs in VASP 6.6.1, with no zero-point terms. A learned potential proposed the structures, r²SCAN+rVV10 converged them, and any other method is a single point on those. This sort of step missed our check against measurements. Against 4 measured apparent activation energies, of silanes with silica's OH and of water with Al–CH₃, with zero-point terms added, r²SCAN+rVV10 was off by 0.27 eV on average (31% of their mean size), and too low in 2. On the same structures the error was 0.26 eV (30%) in HSE06-D3(BJ), 0.28 eV (33%) in rev-vdW-DF2, 0.48 eV (56%) in RPBE. Of 5 differences over 0.3 eV between those cases, r²SCAN+rVV10 had the right sign in 3, and was off by 0.45 eV (55%) on average. One reference was measured in supercritical CO₂, and one is our slope through two measured rates. No barrier of a metal precursor, or on a nitride, was checked. As a rough test of energies, one molecule's ligand exchanges in r²SCAN+rVV10 released this share of a whole cycle's measured heat, which includes the film's condensation: 72% for Al₂O₃. These checks, and any counts of repeated searches, are from calculations in our DFT code, another code. On our DFT code's structures for 81 cases, VASP's barriers and energies differed from that code's by a mean 0.016 eV in r²SCAN+rVV10 (1.4% of their mean size), by 0.009 eV or less in HSE06-D3(BJ) and RPBE (under 1%), and by 0.031 eV in rev-vdW-DF2 (3%). In the 38 quickest of 64 cases that were repeated whole, r²SCAN+rVV10's values differed by a median 0.013 eV (1%). But three of those searches ended with another path or site, and had values up to fourfold, or 1.5 eV, apart. RPBE has no dispersion term, so can put a state that dispersion binds, as it does a large adsorbed molecule, far too high. The methods' agreement is therefore also counted without it. A value “on a cluster” is a hybrid's on the slab, corrected to the named method on a cluster that is cut from it, and so isn't independent of that hybrid's."}], "members": [{"member": "Si(100)-(2×1), with one H on each dimer atom", "note": "Its own record lists a doubt.", "r²SCAN+rVV10": 1.68, "HSE06-D3(BJ)": 1.76, "rev-vdW-DF2": 1.55, "RPBE": 2.33, "ωB97M-V on a cluster": 1.93}, {"member": "hydroxylated α-Al₂O₃(0001), with 15.3 bridging OH per nm²", "note": "Its own record lists a doubt.", "r²SCAN+rVV10": 1.32, "HSE06-D3(BJ)": 1.32, "rev-vdW-DF2": 1.27, "RPBE": 1.48}, {"member": "α-cristobalite SiO₂(101) with 4.9 single silanols per nm²", "note": "Its own record lists a doubt. Its path starts with a bond already parted, so its barrier may be only a later part's.", "r²SCAN+rVV10": 0.32, "HSE06-D3(BJ)": 0.37, "rev-vdW-DF2": 0.37, "RPBE": 1.34, "ωB97M-V on a cluster": 0.38}, {"member": "β-Si₃N₄(0001) with 6.0 NH₂ and 6.0 NH per nm²", "note": "The path rises with no saddle."}], "agreement": {"margin": 0.03, "all methods but RPBE and ωB97M-V on a cluster": {"on_each_member's_sign": {"agree": 3, "disagree": 0}, "on_each_pair's_order": {"agree": 3, "disagree": 0}}, "all methods": {"on_each_member's_sign": {"agree": 3, "disagree": 0}, "on_each_pair's_order": {"agree": 3, "disagree": 0}}, "HSE06-D3(BJ) against r²SCAN+rVV10": {"on_each_member's_sign": {"agree": 3, "disagree": 0}, "on_each_pair's_order": {"agree": 3, "disagree": 0}, "mean_difference": 0.0433, "mean_absolute_difference_as_percent_of_the_mean_size": 3.9, "mean_absolute_difference_in_changes_between_members_as_percent_of_their_mean_size": 5.9}, "rev-vdW-DF2 against r²SCAN+rVV10": {"on_each_member's_sign": {"agree": 3, "disagree": 0}, "on_each_pair's_order": {"agree": 3, "disagree": 0}, "mean_difference": -0.0433, "mean_absolute_difference_as_percent_of_the_mean_size": 6.9, "mean_absolute_difference_in_changes_between_members_as_percent_of_their_mean_size": 13.2}, "RPBE against r²SCAN+rVV10": {"on_each_member's_sign": {"agree": 3, "disagree": 0}, "on_each_pair's_order": {"agree": 3, "disagree": 0}, "mean_difference": 0.61, "mean_absolute_difference_as_percent_of_the_mean_size": 55.1, "mean_absolute_difference_in_changes_between_members_as_percent_of_their_mean_size": 63.2}, "ωB97M-V on a cluster against r²SCAN+rVV10": {"on_each_member's_sign": {"agree": 2, "disagree": 0}, "on_each_pair's_order": {"agree": 1, "disagree": 0}, "mean_difference": 0.155, "mean_absolute_difference_as_percent_of_the_mean_size": 15.5, "mean_absolute_difference_in_changes_between_members_as_percent_of_their_mean_size": 14.0}}}, {"quantity": "the largest rise on the whole way from the reactants to the products, any desorption included, in eV", "methods_and_checks": [{"for": ["Si(100)-(2×1), with one H on each dimer atom"], "about": "Plane-wave PAW DFT on slabs in VASP 6.6.1, with no zero-point terms. A learned potential proposed the structures, r²SCAN+rVV10 converged them, and any other method is a single point on those. This sort of step hasn't been checked against measurements. Where 17 of our saddles' energies from the gas were set against experiments, mostly for small molecules on silicon and metals, r²SCAN+rVV10 was off by 0.38 eV on average (70% of their mean size), and too low in 16. On the same structures the error was 0.30 eV (55%) in rev-vdW-DF2, 0.28 eV (51%) in RPBE. These checks, and any counts of repeated searches, are from calculations in our DFT code, another code. On our DFT code's structures for 81 cases, VASP's barriers and energies differed from that code's by a mean 0.016 eV in r²SCAN+rVV10 (1.4% of their mean size), by 0.009 eV or less in HSE06-D3(BJ) and RPBE (under 1%), and by 0.031 eV in rev-vdW-DF2 (3%). In the 38 quickest of 64 cases that were repeated whole, r²SCAN+rVV10's values differed by a median 0.013 eV (1%). But three of those searches ended with another path or site, and had values up to fourfold, or 1.5 eV, apart. RPBE has no dispersion term, so can put a state that dispersion binds, as it does a large adsorbed molecule, far too high. The methods' agreement is therefore also counted without it. A value “on a cluster” is a hybrid's on the slab, corrected to the named method on a cluster that is cut from it, and so isn't independent of that hybrid's."}, {"for": ["hydroxylated α-Al₂O₃(0001), with 15.3 bridging OH per nm²"], "about": "Plane-wave PAW DFT on slabs in VASP 6.6.1, with no zero-point terms. A learned potential proposed the structures, r²SCAN+rVV10 converged them, and any other method is a single point on those. This sort of step missed our check against measurements. Against 4 measured apparent activation energies, of silanes with silica's OH and of water with Al–CH₃, with zero-point terms added, r²SCAN+rVV10 was off by 0.27 eV on average (31% of their mean size), and too low in 2. On the same structures the error was 0.26 eV (30%) in HSE06-D3(BJ), 0.28 eV (33%) in rev-vdW-DF2, 0.48 eV (56%) in RPBE. Of 5 differences over 0.3 eV between those cases, r²SCAN+rVV10 had the right sign in 3, and was off by 0.45 eV (55%) on average. One reference was measured in supercritical CO₂, and one is our slope through two measured rates. No barrier of a metal precursor, or on a nitride, was checked. As a rough test of energies, one molecule's ligand exchanges in r²SCAN+rVV10 released this share of a whole cycle's measured heat, which includes the film's condensation: 72% for Al₂O₃. These checks, and any counts of repeated searches, are from calculations in our DFT code, another code. On our DFT code's structures for 81 cases, VASP's barriers and energies differed from that code's by a mean 0.016 eV in r²SCAN+rVV10 (1.4% of their mean size), by 0.009 eV or less in HSE06-D3(BJ) and RPBE (under 1%), and by 0.031 eV in rev-vdW-DF2 (3%). In the 38 quickest of 64 cases that were repeated whole, r²SCAN+rVV10's values differed by a median 0.013 eV (1%). But three of those searches ended with another path or site, and had values up to fourfold, or 1.5 eV, apart. RPBE has no dispersion term, so can put a state that dispersion binds, as it does a large adsorbed molecule, far too high. The methods' agreement is therefore also counted without it."}, {"for": ["α-cristobalite SiO₂(101) with 4.9 single silanols per nm²", "β-Si₃N₄(0001) with 6.0 NH₂ and 6.0 NH per nm²"], "about": "Plane-wave PAW DFT on slabs in VASP 6.6.1, with no zero-point terms. A learned potential proposed the structures, r²SCAN+rVV10 converged them, and any other method is a single point on those. This sort of step missed our check against measurements. Against 4 measured apparent activation energies, of silanes with silica's OH and of water with Al–CH₃, with zero-point terms added, r²SCAN+rVV10 was off by 0.27 eV on average (31% of their mean size), and too low in 2. On the same structures the error was 0.26 eV (30%) in HSE06-D3(BJ), 0.28 eV (33%) in rev-vdW-DF2, 0.48 eV (56%) in RPBE. Of 5 differences over 0.3 eV between those cases, r²SCAN+rVV10 had the right sign in 3, and was off by 0.45 eV (55%) on average. One reference was measured in supercritical CO₂, and one is our slope through two measured rates. No barrier of a metal precursor, or on a nitride, was checked. As a rough test of energies, one molecule's ligand exchanges in r²SCAN+rVV10 released this share of a whole cycle's measured heat, which includes the film's condensation: 72% for Al₂O₃. These checks, and any counts of repeated searches, are from calculations in our DFT code, another code. On our DFT code's structures for 81 cases, VASP's barriers and energies differed from that code's by a mean 0.016 eV in r²SCAN+rVV10 (1.4% of their mean size), by 0.009 eV or less in HSE06-D3(BJ) and RPBE (under 1%), and by 0.031 eV in rev-vdW-DF2 (3%). In the 38 quickest of 64 cases that were repeated whole, r²SCAN+rVV10's values differed by a median 0.013 eV (1%). But three of those searches ended with another path or site, and had values up to fourfold, or 1.5 eV, apart. RPBE has no dispersion term, so can put a state that dispersion binds, as it does a large adsorbed molecule, far too high. The methods' agreement is therefore also counted without it. A value “on a cluster” is a hybrid's on the slab, corrected to the named method on a cluster that is cut from it, and so isn't independent of that hybrid's."}], "members": [{"member": "Si(100)-(2×1), with one H on each dimer atom", "note": "Its own record lists a doubt.", "r²SCAN+rVV10": 1.68, "HSE06-D3(BJ)": 1.76, "rev-vdW-DF2": 1.55, "RPBE": 2.95, "ωB97M-V on a cluster": 1.93}, {"member": "hydroxylated α-Al₂O₃(0001), with 15.3 bridging OH per nm²", "note": "Its own record lists a doubt.", "r²SCAN+rVV10": 1.45, "HSE06-D3(BJ)": 1.34, "rev-vdW-DF2": 1.31, "RPBE": 2.67}, {"member": "α-cristobalite SiO₂(101) with 4.9 single silanols per nm²", "note": "Its own record lists a doubt. Its path starts with a bond already parted, so its barrier may be only a later part's.", "r²SCAN+rVV10": 1.06, "HSE06-D3(BJ)": 0.9, "rev-vdW-DF2": 0.85, "RPBE": 1.35, "ωB97M-V on a cluster": 0.99}, {"member": "β-Si₃N₄(0001) with 6.0 NH₂ and 6.0 NH per nm²", "note": "No saddle was found. Its own record lists a doubt. Its path starts with a bond already parted, so its barrier may be only a later part's.", "r²SCAN+rVV10": 1.85, "HSE06-D3(BJ)": 1.62, "rev-vdW-DF2": 1.57, "RPBE": 2.23, "ωB97M-V on a cluster": 1.81}], "agreement": {"margin": 0.03, "all methods but RPBE and ωB97M-V on a cluster": {"on_each_member's_sign": {"agree": 4, "disagree": 0}, "on_each_pair's_order": {"agree": 5, "disagree": 1}}, "all methods": {"on_each_member's_sign": {"agree": 4, "disagree": 0}, "on_each_pair's_order": {"agree": 4, "disagree": 2}}, "HSE06-D3(BJ) against r²SCAN+rVV10": {"on_each_member's_sign": {"agree": 4, "disagree": 0}, "on_each_pair's_order": {"agree": 5, "disagree": 1}, "mean_difference": -0.105, "mean_absolute_difference_as_percent_of_the_mean_size": 9.6, "mean_absolute_difference_in_changes_between_members_as_percent_of_their_mean_size": 37.7}, "rev-vdW-DF2 against r²SCAN+rVV10": {"on_each_member's_sign": {"agree": 4, "disagree": 0}, "on_each_pair's_order": {"agree": 5, "disagree": 0, "too_close_to_tell": 1}, "mean_difference": -0.19, "mean_absolute_difference_as_percent_of_the_mean_size": 12.6, "mean_absolute_difference_in_changes_between_members_as_percent_of_their_mean_size": 20.0}, "RPBE against r²SCAN+rVV10": {"on_each_member's_sign": {"agree": 4, "disagree": 0}, "on_each_pair's_order": {"agree": 4, "disagree": 2}, "mean_difference": 0.79, "mean_absolute_difference_as_percent_of_the_mean_size": 52.3, "mean_absolute_difference_in_changes_between_members_as_percent_of_their_mean_size": 145.4}, "ωB97M-V on a cluster against r²SCAN+rVV10": {"on_each_member's_sign": {"agree": 3, "disagree": 0}, "on_each_pair's_order": {"agree": 2, "disagree": 1}, "mean_difference": 0.0467, "mean_absolute_difference_as_percent_of_the_mean_size": 7.8, "mean_absolute_difference_in_changes_between_members_as_percent_of_their_mean_size": 40.5}}}, {"quantity": "the saddle's energy from the gas, in eV", "methods_and_checks": [{"for": ["Si(100)-(2×1), with one H on each dimer atom"], "about": "Plane-wave PAW DFT on slabs in VASP 6.6.1, with no zero-point terms. A learned potential proposed the structures, r²SCAN+rVV10 converged them, and any other method is a single point on those. This sort of step hasn't been checked against measurements. Where 17 of our saddles' energies from the gas were set against experiments, mostly for small molecules on silicon and metals, r²SCAN+rVV10 was off by 0.38 eV on average (70% of their mean size), and too low in 16. On the same structures the error was 0.30 eV (55%) in rev-vdW-DF2, 0.28 eV (51%) in RPBE. These checks, and any counts of repeated searches, are from calculations in our DFT code, another code. On our DFT code's structures for 81 cases, VASP's barriers and energies differed from that code's by a mean 0.016 eV in r²SCAN+rVV10 (1.4% of their mean size), by 0.009 eV or less in HSE06-D3(BJ) and RPBE (under 1%), and by 0.031 eV in rev-vdW-DF2 (3%). In the 38 quickest of 64 cases that were repeated whole, r²SCAN+rVV10's values differed by a median 0.013 eV (1%). But three of those searches ended with another path or site, and had values up to fourfold, or 1.5 eV, apart. RPBE has no dispersion term, so can put a state that dispersion binds, as it does a large adsorbed molecule, far too high. The methods' agreement is therefore also counted without it. A value “on a cluster” is a hybrid's on the slab, corrected to the named method on a cluster that is cut from it, and so isn't independent of that hybrid's."}, {"for": ["hydroxylated α-Al₂O₃(0001), with 15.3 bridging OH per nm²"], "about": "Plane-wave PAW DFT on slabs in VASP 6.6.1, with no zero-point terms. A learned potential proposed the structures, r²SCAN+rVV10 converged them, and any other method is a single point on those. This sort of step missed our check against measurements. Against 4 measured apparent activation energies, of silanes with silica's OH and of water with Al–CH₃, with zero-point terms added, r²SCAN+rVV10 was off by 0.27 eV on average (31% of their mean size), and too low in 2. On the same structures the error was 0.26 eV (30%) in HSE06-D3(BJ), 0.28 eV (33%) in rev-vdW-DF2, 0.48 eV (56%) in RPBE. Of 5 differences over 0.3 eV between those cases, r²SCAN+rVV10 had the right sign in 3, and was off by 0.45 eV (55%) on average. One reference was measured in supercritical CO₂, and one is our slope through two measured rates. No barrier of a metal precursor, or on a nitride, was checked. As a rough test of energies, one molecule's ligand exchanges in r²SCAN+rVV10 released this share of a whole cycle's measured heat, which includes the film's condensation: 72% for Al₂O₃. These checks, and any counts of repeated searches, are from calculations in our DFT code, another code. On our DFT code's structures for 81 cases, VASP's barriers and energies differed from that code's by a mean 0.016 eV in r²SCAN+rVV10 (1.4% of their mean size), by 0.009 eV or less in HSE06-D3(BJ) and RPBE (under 1%), and by 0.031 eV in rev-vdW-DF2 (3%). In the 38 quickest of 64 cases that were repeated whole, r²SCAN+rVV10's values differed by a median 0.013 eV (1%). But three of those searches ended with another path or site, and had values up to fourfold, or 1.5 eV, apart. RPBE has no dispersion term, so can put a state that dispersion binds, as it does a large adsorbed molecule, far too high. The methods' agreement is therefore also counted without it."}, {"for": ["α-cristobalite SiO₂(101) with 4.9 single silanols per nm²", "β-Si₃N₄(0001) with 6.0 NH₂ and 6.0 NH per nm²"], "about": "Plane-wave PAW DFT on slabs in VASP 6.6.1, with no zero-point terms. A learned potential proposed the structures, r²SCAN+rVV10 converged them, and any other method is a single point on those. This sort of step missed our check against measurements. Against 4 measured apparent activation energies, of silanes with silica's OH and of water with Al–CH₃, with zero-point terms added, r²SCAN+rVV10 was off by 0.27 eV on average (31% of their mean size), and too low in 2. On the same structures the error was 0.26 eV (30%) in HSE06-D3(BJ), 0.28 eV (33%) in rev-vdW-DF2, 0.48 eV (56%) in RPBE. Of 5 differences over 0.3 eV between those cases, r²SCAN+rVV10 had the right sign in 3, and was off by 0.45 eV (55%) on average. One reference was measured in supercritical CO₂, and one is our slope through two measured rates. No barrier of a metal precursor, or on a nitride, was checked. As a rough test of energies, one molecule's ligand exchanges in r²SCAN+rVV10 released this share of a whole cycle's measured heat, which includes the film's condensation: 72% for Al₂O₃. These checks, and any counts of repeated searches, are from calculations in our DFT code, another code. On our DFT code's structures for 81 cases, VASP's barriers and energies differed from that code's by a mean 0.016 eV in r²SCAN+rVV10 (1.4% of their mean size), by 0.009 eV or less in HSE06-D3(BJ) and RPBE (under 1%), and by 0.031 eV in rev-vdW-DF2 (3%). In the 38 quickest of 64 cases that were repeated whole, r²SCAN+rVV10's values differed by a median 0.013 eV (1%). But three of those searches ended with another path or site, and had values up to fourfold, or 1.5 eV, apart. RPBE has no dispersion term, so can put a state that dispersion binds, as it does a large adsorbed molecule, far too high. The methods' agreement is therefore also counted without it. A value “on a cluster” is a hybrid's on the slab, corrected to the named method on a cluster that is cut from it, and so isn't independent of that hybrid's."}], "members": [{"member": "Si(100)-(2×1), with one H on each dimer atom", "note": "Its own record lists a doubt.", "r²SCAN+rVV10": 0.9, "HSE06-D3(BJ)": 0.81, "rev-vdW-DF2": 0.76, "RPBE": 2.95, "ωB97M-V on a cluster": 1.02}, {"member": "hydroxylated α-Al₂O₃(0001), with 15.3 bridging OH per nm²", "note": "Its own record lists a doubt.", "r²SCAN+rVV10": -0.61, "HSE06-D3(BJ)": -0.69, "rev-vdW-DF2": -0.45, "RPBE": 2.67}, {"member": "α-cristobalite SiO₂(101) with 4.9 single silanols per nm²", "note": "Its own record lists a doubt. Its path starts with a bond already parted, so its barrier may be only a later part's.", "r²SCAN+rVV10": -1.23, "HSE06-D3(BJ)": -1.21, "rev-vdW-DF2": -1.03, "RPBE": 1.35, "ωB97M-V on a cluster": -1.19}, {"member": "β-Si₃N₄(0001) with 6.0 NH₂ and 6.0 NH per nm²", "note": "The path rises with no saddle."}], "agreement": {"margin": 0.03, "all methods but RPBE and ωB97M-V on a cluster": {"on_each_member's_sign": {"agree": 3, "disagree": 0}, "on_each_pair's_order": {"agree": 3, "disagree": 0}}, "all methods": {"on_each_member's_sign": {"agree": 1, "disagree": 2}, "on_each_pair's_order": {"agree": 3, "disagree": 0}}, "HSE06-D3(BJ) against r²SCAN+rVV10": {"on_each_member's_sign": {"agree": 3, "disagree": 0}, "on_each_pair's_order": {"agree": 3, "disagree": 0}, "mean_difference": -0.05, "mean_absolute_difference_as_percent_of_the_mean_size": 6.9, "mean_absolute_difference_in_changes_between_members_as_percent_of_their_mean_size": 5.2}, "rev-vdW-DF2 against r²SCAN+rVV10": {"on_each_member's_sign": {"agree": 3, "disagree": 0}, "on_each_pair's_order": {"agree": 3, "disagree": 0}, "mean_difference": 0.0733, "mean_absolute_difference_as_percent_of_the_mean_size": 18.2, "mean_absolute_difference_in_changes_between_members_as_percent_of_their_mean_size": 16.0}, "RPBE against r²SCAN+rVV10": {"on_each_member's_sign": {"agree": 1, "disagree": 2}, "on_each_pair's_order": {"agree": 3, "disagree": 0}, "mean_difference": 2.64, "mean_absolute_difference_as_percent_of_the_mean_size": 288.7, "mean_absolute_difference_in_changes_between_members_as_percent_of_their_mean_size": 57.7}, "ωB97M-V on a cluster against r²SCAN+rVV10": {"on_each_member's_sign": {"agree": 2, "disagree": 0}, "on_each_pair's_order": {"agree": 1, "disagree": 0}, "mean_difference": 0.08, "mean_absolute_difference_as_percent_of_the_mean_size": 7.5, "mean_absolute_difference_in_changes_between_members_as_percent_of_their_mean_size": 3.8}}}, {"quantity": "the adsorption energy, in eV", "methods_and_checks": [{"for": ["Si(100)-(2×1), with one H on each dimer atom"], "about": "Plane-wave PAW DFT on slabs in VASP 6.6.1, with no zero-point terms. A learned potential proposed the structures, r²SCAN+rVV10 converged them, and any other method is a single point on those. This sort of step hasn't been checked against measurements. Where 17 of our saddles' energies from the gas were set against experiments, mostly for small molecules on silicon and metals, r²SCAN+rVV10 was off by 0.38 eV on average (70% of their mean size), and too low in 16. On the same structures the error was 0.30 eV (55%) in rev-vdW-DF2, 0.28 eV (51%) in RPBE. These checks, and any counts of repeated searches, are from calculations in our DFT code, another code. On our DFT code's structures for 81 cases, VASP's barriers and energies differed from that code's by a mean 0.016 eV in r²SCAN+rVV10 (1.4% of their mean size), by 0.009 eV or less in HSE06-D3(BJ) and RPBE (under 1%), and by 0.031 eV in rev-vdW-DF2 (3%). In the 38 quickest of 64 cases that were repeated whole, r²SCAN+rVV10's values differed by a median 0.013 eV (1%). But three of those searches ended with another path or site, and had values up to fourfold, or 1.5 eV, apart. RPBE has no dispersion term, so can put a state that dispersion binds, as it does a large adsorbed molecule, far too high. The methods' agreement is therefore also counted without it. A value “on a cluster” is a hybrid's on the slab, corrected to the named method on a cluster that is cut from it, and so isn't independent of that hybrid's."}, {"for": ["hydroxylated α-Al₂O₃(0001), with 15.3 bridging OH per nm²"], "about": "Plane-wave PAW DFT on slabs in VASP 6.6.1, with no zero-point terms. A learned potential proposed the structures, r²SCAN+rVV10 converged them, and any other method is a single point on those. This sort of step missed our check against measurements. Against 4 measured apparent activation energies, of silanes with silica's OH and of water with Al–CH₃, with zero-point terms added, r²SCAN+rVV10 was off by 0.27 eV on average (31% of their mean size), and too low in 2. On the same structures the error was 0.26 eV (30%) in HSE06-D3(BJ), 0.28 eV (33%) in rev-vdW-DF2, 0.48 eV (56%) in RPBE. Of 5 differences over 0.3 eV between those cases, r²SCAN+rVV10 had the right sign in 3, and was off by 0.45 eV (55%) on average. One reference was measured in supercritical CO₂, and one is our slope through two measured rates. No barrier of a metal precursor, or on a nitride, was checked. As a rough test of energies, one molecule's ligand exchanges in r²SCAN+rVV10 released this share of a whole cycle's measured heat, which includes the film's condensation: 72% for Al₂O₃. These checks, and any counts of repeated searches, are from calculations in our DFT code, another code. On our DFT code's structures for 81 cases, VASP's barriers and energies differed from that code's by a mean 0.016 eV in r²SCAN+rVV10 (1.4% of their mean size), by 0.009 eV or less in HSE06-D3(BJ) and RPBE (under 1%), and by 0.031 eV in rev-vdW-DF2 (3%). In the 38 quickest of 64 cases that were repeated whole, r²SCAN+rVV10's values differed by a median 0.013 eV (1%). But three of those searches ended with another path or site, and had values up to fourfold, or 1.5 eV, apart. RPBE has no dispersion term, so can put a state that dispersion binds, as it does a large adsorbed molecule, far too high. The methods' agreement is therefore also counted without it."}, {"for": ["α-cristobalite SiO₂(101) with 4.9 single silanols per nm²", "β-Si₃N₄(0001) with 6.0 NH₂ and 6.0 NH per nm²"], "about": "Plane-wave PAW DFT on slabs in VASP 6.6.1, with no zero-point terms. A learned potential proposed the structures, r²SCAN+rVV10 converged them, and any other method is a single point on those. This sort of step missed our check against measurements. Against 4 measured apparent activation energies, of silanes with silica's OH and of water with Al–CH₃, with zero-point terms added, r²SCAN+rVV10 was off by 0.27 eV on average (31% of their mean size), and too low in 2. On the same structures the error was 0.26 eV (30%) in HSE06-D3(BJ), 0.28 eV (33%) in rev-vdW-DF2, 0.48 eV (56%) in RPBE. Of 5 differences over 0.3 eV between those cases, r²SCAN+rVV10 had the right sign in 3, and was off by 0.45 eV (55%) on average. One reference was measured in supercritical CO₂, and one is our slope through two measured rates. No barrier of a metal precursor, or on a nitride, was checked. As a rough test of energies, one molecule's ligand exchanges in r²SCAN+rVV10 released this share of a whole cycle's measured heat, which includes the film's condensation: 72% for Al₂O₃. These checks, and any counts of repeated searches, are from calculations in our DFT code, another code. On our DFT code's structures for 81 cases, VASP's barriers and energies differed from that code's by a mean 0.016 eV in r²SCAN+rVV10 (1.4% of their mean size), by 0.009 eV or less in HSE06-D3(BJ) and RPBE (under 1%), and by 0.031 eV in rev-vdW-DF2 (3%). In the 38 quickest of 64 cases that were repeated whole, r²SCAN+rVV10's values differed by a median 0.013 eV (1%). But three of those searches ended with another path or site, and had values up to fourfold, or 1.5 eV, apart. RPBE has no dispersion term, so can put a state that dispersion binds, as it does a large adsorbed molecule, far too high. The methods' agreement is therefore also counted without it. A value “on a cluster” is a hybrid's on the slab, corrected to the named method on a cluster that is cut from it, and so isn't independent of that hybrid's."}], "members": [{"member": "Si(100)-(2×1), with one H on each dimer atom", "note": "Its own record lists a doubt.", "r²SCAN+rVV10": -0.78, "HSE06-D3(BJ)": -0.94, "rev-vdW-DF2": -0.79, "RPBE": 0.61, "ωB97M-V on a cluster": -0.92}, {"member": "hydroxylated α-Al₂O₃(0001), with 15.3 bridging OH per nm²", "note": "Its own record lists a doubt.", "r²SCAN+rVV10": -1.94, "HSE06-D3(BJ)": -2.01, "rev-vdW-DF2": -1.72, "RPBE": 1.19}, {"member": "α-cristobalite SiO₂(101) with 4.9 single silanols per nm²", "note": "Its own record lists a doubt. Its path starts with a bond already parted, so its barrier may be only a later part's.", "r²SCAN+rVV10": -1.55, "HSE06-D3(BJ)": -1.58, "rev-vdW-DF2": -1.4, "RPBE": 0.01, "ωB97M-V on a cluster": -1.57}, {"member": "β-Si₃N₄(0001) with 6.0 NH₂ and 6.0 NH per nm²", "note": "Its own record lists a doubt. Its path starts with a bond already parted, so its barrier may be only a later part's.", "r²SCAN+rVV10": -1.37, "HSE06-D3(BJ)": -1.38, "rev-vdW-DF2": -1.15, "RPBE": 1.06, "ωB97M-V on a cluster": -1.46}], "agreement": {"margin": 0.03, "all methods but RPBE and ωB97M-V on a cluster": {"on_each_member's_sign": {"agree": 4, "disagree": 0}, "on_each_pair's_order": {"agree": 6, "disagree": 0}}, "all methods": {"on_each_member's_sign": {"agree": 0, "disagree": 3, "too_close_to_tell": 1}, "on_each_pair's_order": {"agree": 2, "disagree": 4}}, "HSE06-D3(BJ) against r²SCAN+rVV10": {"on_each_member's_sign": {"agree": 4, "disagree": 0}, "on_each_pair's_order": {"agree": 6, "disagree": 0}, "mean_difference": -0.0675, "mean_absolute_difference_as_percent_of_the_mean_size": 4.8, "mean_absolute_difference_in_changes_between_members_as_percent_of_their_mean_size": 13.4}, "rev-vdW-DF2 against r²SCAN+rVV10": {"on_each_member's_sign": {"agree": 4, "disagree": 0}, "on_each_pair's_order": {"agree": 6, "disagree": 0}, "mean_difference": 0.145, "mean_absolute_difference_as_percent_of_the_mean_size": 10.6, "mean_absolute_difference_in_changes_between_members_as_percent_of_their_mean_size": 20.8}, "RPBE against r²SCAN+rVV10": {"on_each_member's_sign": {"agree": 0, "disagree": 3, "too_close_to_tell": 1}, "on_each_pair's_order": {"agree": 2, "disagree": 4}, "mean_difference": 2.13, "mean_absolute_difference_as_percent_of_the_mean_size": 150.9, "mean_absolute_difference_in_changes_between_members_as_percent_of_their_mean_size": 166.4}, "ωB97M-V on a cluster against r²SCAN+rVV10": {"on_each_member's_sign": {"agree": 3, "disagree": 0}, "on_each_pair's_order": {"agree": 3, "disagree": 0}, "mean_difference": -0.0833, "mean_absolute_difference_as_percent_of_the_mean_size": 6.8, "mean_absolute_difference_in_changes_between_members_as_percent_of_their_mean_size": 15.6}}}, {"quantity": "the reaction energy, in eV", "methods_and_checks": [{"for": ["Si(100)-(2×1), with one H on each dimer atom"], "about": "Plane-wave PAW DFT on slabs in VASP 6.6.1, with no zero-point terms. A learned potential proposed the structures, r²SCAN+rVV10 converged them, and any other method is a single point on those. This sort of step hasn't been checked against measurements. Where 17 of our saddles' energies from the gas were set against experiments, mostly for small molecules on silicon and metals, r²SCAN+rVV10 was off by 0.38 eV on average (70% of their mean size), and too low in 16. On the same structures the error was 0.30 eV (55%) in rev-vdW-DF2, 0.28 eV (51%) in RPBE. These checks, and any counts of repeated searches, are from calculations in our DFT code, another code. On our DFT code's structures for 81 cases, VASP's barriers and energies differed from that code's by a mean 0.016 eV in r²SCAN+rVV10 (1.4% of their mean size), by 0.009 eV or less in HSE06-D3(BJ) and RPBE (under 1%), and by 0.031 eV in rev-vdW-DF2 (3%). In the 38 quickest of 64 cases that were repeated whole, r²SCAN+rVV10's values differed by a median 0.013 eV (1%). But three of those searches ended with another path or site, and had values up to fourfold, or 1.5 eV, apart. RPBE has no dispersion term, so can put a state that dispersion binds, as it does a large adsorbed molecule, far too high. The methods' agreement is therefore also counted without it. A value “on a cluster” is a hybrid's on the slab, corrected to the named method on a cluster that is cut from it, and so isn't independent of that hybrid's."}, {"for": ["hydroxylated α-Al₂O₃(0001), with 15.3 bridging OH per nm²"], "about": "Plane-wave PAW DFT on slabs in VASP 6.6.1, with no zero-point terms. A learned potential proposed the structures, r²SCAN+rVV10 converged them, and any other method is a single point on those. This sort of step missed our check against measurements. Against 4 measured apparent activation energies, of silanes with silica's OH and of water with Al–CH₃, with zero-point terms added, r²SCAN+rVV10 was off by 0.27 eV on average (31% of their mean size), and too low in 2. On the same structures the error was 0.26 eV (30%) in HSE06-D3(BJ), 0.28 eV (33%) in rev-vdW-DF2, 0.48 eV (56%) in RPBE. Of 5 differences over 0.3 eV between those cases, r²SCAN+rVV10 had the right sign in 3, and was off by 0.45 eV (55%) on average. One reference was measured in supercritical CO₂, and one is our slope through two measured rates. No barrier of a metal precursor, or on a nitride, was checked. As a rough test of energies, one molecule's ligand exchanges in r²SCAN+rVV10 released this share of a whole cycle's measured heat, which includes the film's condensation: 72% for Al₂O₃. These checks, and any counts of repeated searches, are from calculations in our DFT code, another code. On our DFT code's structures for 81 cases, VASP's barriers and energies differed from that code's by a mean 0.016 eV in r²SCAN+rVV10 (1.4% of their mean size), by 0.009 eV or less in HSE06-D3(BJ) and RPBE (under 1%), and by 0.031 eV in rev-vdW-DF2 (3%). In the 38 quickest of 64 cases that were repeated whole, r²SCAN+rVV10's values differed by a median 0.013 eV (1%). But three of those searches ended with another path or site, and had values up to fourfold, or 1.5 eV, apart. RPBE has no dispersion term, so can put a state that dispersion binds, as it does a large adsorbed molecule, far too high. The methods' agreement is therefore also counted without it."}, {"for": ["α-cristobalite SiO₂(101) with 4.9 single silanols per nm²", "β-Si₃N₄(0001) with 6.0 NH₂ and 6.0 NH per nm²"], "about": "Plane-wave PAW DFT on slabs in VASP 6.6.1, with no zero-point terms. A learned potential proposed the structures, r²SCAN+rVV10 converged them, and any other method is a single point on those. This sort of step missed our check against measurements. Against 4 measured apparent activation energies, of silanes with silica's OH and of water with Al–CH₃, with zero-point terms added, r²SCAN+rVV10 was off by 0.27 eV on average (31% of their mean size), and too low in 2. On the same structures the error was 0.26 eV (30%) in HSE06-D3(BJ), 0.28 eV (33%) in rev-vdW-DF2, 0.48 eV (56%) in RPBE. Of 5 differences over 0.3 eV between those cases, r²SCAN+rVV10 had the right sign in 3, and was off by 0.45 eV (55%) on average. One reference was measured in supercritical CO₂, and one is our slope through two measured rates. No barrier of a metal precursor, or on a nitride, was checked. As a rough test of energies, one molecule's ligand exchanges in r²SCAN+rVV10 released this share of a whole cycle's measured heat, which includes the film's condensation: 72% for Al₂O₃. These checks, and any counts of repeated searches, are from calculations in our DFT code, another code. On our DFT code's structures for 81 cases, VASP's barriers and energies differed from that code's by a mean 0.016 eV in r²SCAN+rVV10 (1.4% of their mean size), by 0.009 eV or less in HSE06-D3(BJ) and RPBE (under 1%), and by 0.031 eV in rev-vdW-DF2 (3%). In the 38 quickest of 64 cases that were repeated whole, r²SCAN+rVV10's values differed by a median 0.013 eV (1%). But three of those searches ended with another path or site, and had values up to fourfold, or 1.5 eV, apart. RPBE has no dispersion term, so can put a state that dispersion binds, as it does a large adsorbed molecule, far too high. The methods' agreement is therefore also counted without it. A value “on a cluster” is a hybrid's on the slab, corrected to the named method on a cluster that is cut from it, and so isn't independent of that hybrid's."}], "members": [{"member": "Si(100)-(2×1), with one H on each dimer atom", "note": "Its own record lists a doubt.", "r²SCAN+rVV10": -0.15, "HSE06-D3(BJ)": -0.55, "rev-vdW-DF2": -0.36, "RPBE": 0.31, "ωB97M-V on a cluster": -0.29}, {"member": "hydroxylated α-Al₂O₃(0001), with 15.3 bridging OH per nm²", "note": "Its own record lists a doubt.", "r²SCAN+rVV10": -0.97, "HSE06-D3(BJ)": -1.17, "rev-vdW-DF2": -0.88, "RPBE": 1.06}, {"member": "α-cristobalite SiO₂(101) with 4.9 single silanols per nm²", "note": "Its own record lists a doubt. Its path starts with a bond already parted, so its barrier may be only a later part's.", "r²SCAN+rVV10": -0.86, "HSE06-D3(BJ)": -0.94, "rev-vdW-DF2": -0.81, "RPBE": 0.36}, {"member": "β-Si₃N₄(0001) with 6.0 NH₂ and 6.0 NH per nm²", "note": "Its own record lists a doubt. Its path starts with a bond already parted, so its barrier may be only a later part's.", "r²SCAN+rVV10": 0.19, "HSE06-D3(BJ)": -0.08, "rev-vdW-DF2": 0.13, "RPBE": 1.11}], "agreement": {"margin": 0.03, "all methods but RPBE and ωB97M-V on a cluster": {"on_each_member's_sign": {"agree": 3, "disagree": 1}, "on_each_pair's_order": {"agree": 6, "disagree": 0}}, "all methods": {"on_each_member's_sign": {"agree": 0, "disagree": 4}, "on_each_pair's_order": {"agree": 3, "disagree": 3}}, "HSE06-D3(BJ) against r²SCAN+rVV10": {"on_each_member's_sign": {"agree": 3, "disagree": 1}, "on_each_pair's_order": {"agree": 6, "disagree": 0}, "mean_difference": -0.237, "mean_absolute_difference_as_percent_of_the_mean_size": 43.8, "mean_absolute_difference_in_changes_between_members_as_percent_of_their_mean_size": 24.6}, "rev-vdW-DF2 against r²SCAN+rVV10": {"on_each_member's_sign": {"agree": 4, "disagree": 0}, "on_each_pair's_order": {"agree": 6, "disagree": 0}, "mean_difference": -0.0325, "mean_absolute_difference_as_percent_of_the_mean_size": 18.9, "mean_absolute_difference_in_changes_between_members_as_percent_of_their_mean_size": 24.1}, "RPBE against r²SCAN+rVV10": {"on_each_member's_sign": {"agree": 1, "disagree": 3}, "on_each_pair's_order": {"agree": 3, "disagree": 3}, "mean_difference": 1.16, "mean_absolute_difference_as_percent_of_the_mean_size": 213.4, "mean_absolute_difference_in_changes_between_members_as_percent_of_their_mean_size": 119.6}}}]}